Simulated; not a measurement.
{"formula": "SrNpTaO6", "space_group": "P-31c", "property": "band gap", "method": {"name": "HSE06, without phonons or spin–orbit coupling", "program": "dft", "known_error": "We have no test on such magnets, and in our tests on four magnetic dioxides of actinides HSE06 missed the measured gap by 0.3 eV on average."}, "notes": ["The least direct gap is taken within one spin.", "HSE06's band edges were sought on its k-mesh, at points where the ground state's bands lie at or near their edges, and where its own levels pointed to a narrower gap. So a place that symmetry doesn't fix is usually taken from those bands, and is only rough.", "Spin–orbit coupling, which is left out, splits a partly filled f shell, and may change this gap markedly.", "Coordinates of k are in the reciprocal axes of the conventional cell.", "The remaining notes are on the crystal's structure and ground state.", "A partly filled 5f shell has several states in r²SCAN, and a calculation can end in one that is up to 0.1 eV per atom above the lowest, with another gap and another ranking of the magnetic orders.", "The ground state's moments on neptunium are the spins alone, without the orbital moments that spin–orbit coupling brings. The real moments on neptunium, and their order, may be quite different, or they may vanish.", "r²SCAN puts the filled 5f levels of neptunium too high and the empty ones too low, so the real gap may be much wider than r²SCAN's, as it was by 1.5 to 2 eV in our tests of three dioxides.", "r²SCAN can choose the wrong magnetic order, or give one to a crystal that really has none."], "caution": "Some of these results are doubtful; see the notes after them.", "values": {"band_gap_eV": 2.97, "gap_type": "indirect", "valence_top_at": "Γ", "conduction_bottom_at": "near k = (0.25, 0, 0)", "least_direct_gap_eV": 3.1, "least_direct_gap_at": "near k = (0.25, 0, 0)", "band_gap_with_spin_orbit_eV": null}, "structure": {"cell": {"a": 5.574, "c": 10.336}, "sites": [["Sr", "2b", 0, 0, 0], ["Np", "2c", "1/3", "2/3", 0.25], ["Ta", "2d", "2/3", "1/3", 0.25], ["O", "12i", 0.0191, 0.3837, 0.6446]], "relaxed_in": "r²SCAN", "starting_structure": "a calculated one from the Alexandria database"}, "ground_state": {"method": "r²SCAN", "program": "dft", "energy_above_hull_meV_per_atom": 104, "band_gap_eV": 0.94, "band_gap_with_spin_orbit_eV": 0.61, "magnetic_order": "ferromagnetic", "kind_of_order_is_decided_in_this_method": false}, "notes_on_the_results": {"notes": ["Both edges belong to the majority spin.", "HSE06's state is the lower of two that were found with the d or f orbitals filled differently, by 7 meV per atom.", "HSE06 with spin–orbit coupling isn't set up here for magnets. The change that the coupling makes in r²SCAN would leave a gap of 2.64 eV, but what it does to this partly filled shell there needn't hold in HSE06.", "The remaining notes are on the crystal's structure and ground state.", "The magnetic order is undecided, since the lowest states are too close to rank with confidence.", "A run with spin–orbit coupling can settle in several states, so it was started both afresh and from the saved density of a run without the coupling. The start from the density gives the values with the coupling, since it ended 107 meV per Np atom below the fresh start, which had a gap of 0.17 eV. These starts can't rule out a still lower state. Each run that read the density was on the DFT code, and its time includes a repeat of the run that saved it."]}, "run_times": {"this_property": ["HSE06 single point, 2 runs (18 atoms, 32 k-points, spin-polarised): 2.0 to 17 min each on 16 vCPUs (Intel Xeon).", "PBEsol+U single point, 2 runs (18 atoms, 12 k-points, spin-polarised): 15 to 24 s each on 4 vCPUs (Intel Xeon).", "PBEsol+U search for the lowest filling of the orbitals (18 atoms, 12 k-points, spin-polarised, light settings): 4.0 min on 4 vCPUs (Intel Xeon).", "Together these used 5.5 vCPU-hours."]}}